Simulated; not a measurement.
{"formula": "Ba4CrAs4", "space_group": "P4_2/nmc", "property": "band gap", "method": {"name": "HSE06, without phonons or spin–orbit coupling", "program": "dft", "known_error": "In our tests on 44 magnetic insulators of 3d metals, HSE06 missed the measured gap, mostly an edge of absorption, by 0.7 eV on average, and was usually too wide."}, "notes": ["Whether the gap is direct is judged in the zone of the magnetic cell, which is twice as large as the crystal's primitive cell and folds its bands.", "HSE06 can open a false gap in a magnetic chalcogenide, pnictide or intermetallic compound of V, Cr, Fe, Co or Ni that is really a metal, or make a real gap far too wide: in one of our tests three times the measured one.", "The remaining notes are on the crystal's structure and ground state.", "r²SCAN puts the magnetic metals Cr, Fe and Co too low in energy beside many of their compounds, so one that has been made can seem unstable, most of all where that element is among its competing phases.", "r²SCAN+rVV10 can choose the wrong magnetic order, or give one to a crystal that really has none."], "structure": {"origin_choice": 2, "cell": {"a": 9.34, "c": 6.871}, "sites": [["Ba", "8g", 0.25, 0.0233, 0.5772], ["Cr", "2a", 0.75, 0.25, 0.75], ["As", "8g", 0.25, 0.5321, 0.0592]], "relaxed_in": "r²SCAN+rVV10", "starting_structure": "a calculated one from the Alexandria database"}, "values": {"band_gap_eV": 0.6, "gap_type": "indirect", "least_direct_gap_eV": 0.85}, "ground_state": {"method": "r²SCAN+rVV10", "program": "dft", "energy_above_hull_meV_per_atom": 75, "band_gap_eV": 0.39, "magnetic_order": "antiferromagnetic"}, "run_times": {"this_property": ["HSE06 single point with band energies (36 atoms, 4 k-points, bands at 5 k-points, spin-polarised): 1.7 min on 32 vCPUs (Intel Xeon).", "HSE06 single point (36 atoms, 4 k-points, spin-polarised): 40 s on 32 vCPUs (Intel Xeon).", "Together these used 76 vCPU-minutes."]}}